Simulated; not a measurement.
{"formula": "BeS", "space_group": "F-43m", "property": "relaxed structure and ground state", "method": {"name": "vdW-DF3-opt2", "program": "VASP 6.6.1", "in_general": "The crystal is relaxed with density functional theory in VASP, a plane-wave PAW code, using vdW-DF3-opt2, a nonlocal van der Waals functional, with spin. DFT starts from a learned potential's guess (PET-MAD or PET-OMat) where that lies near the starting structure, and from the starting structure too where the guess goes far. A few collinear magnetic orders are tried wherever a moment survives, and the relaxation keeps the starting symmetry unless such an order lowers it. All this is at 0 K, for perfectly ordered crystals, without zero-point energy, spin–orbit coupling or a Hubbard U. VASP gives the energies, forces and stresses, and our own optimiser moves the atoms and the cell, with the stress corrected for the finite cutoff."}, "values": {"volume_Å3_per_atom": 14.28, "density_g_per_cm3": 2.39, "formation_energy_eV_per_atom": -1.178, "band_gap_eV": 3.08, "least_direct_gap_eV": 5.6, "magnetic_order": "none"}, "structure": {"cell": {"a": 4.853}, "sites": [["Be", "4a", 0, 0, 0], ["S", "4c", 0.25, 0.25, 0.25]], "relaxed_in": "vdW-DF3-opt2", "starting_structure": "a measured one from the Crystallography Open Database", "before_relaxation": {"space_group": "F-43m", "cell": {"a": 4.85}, "sites": [["Be", "4a", 0, 0, 0], ["S", "4c", 0.25, 0.25, 0.25]]}}, "measured": ["Measured at an unlisted temperature: a = 4.850 Å (Wyckoff, Crystal Structures, volume 1, 1963; COD 9008836). That cell is probably in the old kX units, and so may be 0.2% too short. The relaxed volume is 0.2% larger."], "notes_on_the_results": {"notes": ["Relaxed BeS: space group F-43m, 2 atoms in the primitive cell, 14.28 Å³ per atom, 2.39 g/cm³", "Neighbours: Be has 4 S at 2.10 Å [BeS₄ tetrahedron]. S has 4 Be at 2.10 Å. The shortest Be–Be distance is 3.43 Å.", "Formation energy: −1.178 eV per atom, from hcp Be (space group P6_3/mmc) and orthorhombic S₈ (space group Fddd).", "Magnetism: no moments survive from a start with parallel spins.", "Band gap (vdW-DF3-opt2): 3.08 eV, indirect, from Γ to X. The least direct gap is 5.60 eV, at a point near k = (0.11, 0.04, 0). Here k is in the reciprocal axes of the conventional cell."]}, "run_times": {"this_calculation": ["VASP, vdW-DF3-opt2 single point, 2 runs (2 atoms): 6 s (9×9×9 k-mesh) and 8 s (6×6×6 k-mesh, spin-polarised, light settings) on 16 vCPUs.", "The learned potential PET-OMat, finite-difference Hessian to precondition DFT's relaxation (2 atoms): 11 s on 4 vCPUs (Intel Xeon).", "VASP, vdW-DF3-opt2 relaxation (2 atoms, 6×6×6 k-mesh, 3 steps): 10 s on 16 vCPUs (Intel Xeon).", "VASP, vdW-DF3-opt2 single point with band energies (2 atoms, 7×7×7 k-mesh, bands at 208 k-points): 19 s on 16 vCPUs (Intel Xeon).", "Together these used 12 vCPU-minutes."]}}